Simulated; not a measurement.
{"formula": "EuPd2As2", "space_group": "I4/mmm", "property": "magnetic moments under pressure", "method": {"name": "r²SCAN, from cells of slightly less and more volume with the shape and atoms relaxed, at 0 K", "program": "dft", "known_error": "In our tests of r²SCAN on three strongly magnetic metals, the net moment's fall with pressure was within 12% of the measured one in two of them, but three times too small in YFe₂, and in 29 crystals whose d ln m/d ln V was 1 or more, another meta-GGA found no magnetic order in half, and typically differed by a factor of two in the rest."}, "notes": ["The remaining notes are on the crystal's structure and ground state.", "r²SCAN puts Eu's filled 4f levels too high, which narrows the gap of a compound of divalent Eu or closes it, and its volume can be 5% too small.", "r²SCAN can choose the wrong magnetic order in a metal."], "structure": {"cell": {"a": 4.326, "c": 10.321}, "sites": [["Eu", "2a", 0, 0, 0], ["Pd", "4d", 0, 0.5, 0.25], ["As", "4e", 0, 0, 0.3793]], "relaxed_in": "r²SCAN", "starting_structure": "a calculated one from the Materials Project"}, "values": {"log_moment_slope_with_log_volume": 0.03, "hydrostatic_bulk_modulus_GPa": 96.3}, "ground_state": {"method": "r²SCAN", "program": "dft", "energy_above_hull_meV_per_atom": 0, "magnetic_order": "antiferromagnetic"}, "notes_on_the_results": {"notes": ["With 2% less and more volume (steps of 0.02 in ln V), and the shape and atoms relaxed, in the same magnetic order, the pressure changes by +2.02 and −1.83 GPa, which is a bulk modulus of 96.3 GPa. Each 1% of volume changes a by 0.40% and c by 0.21%.", "The integral of the spin density's size, which is 1.41 μB per atom, changes by −0.06% when squeezed and by +0.07% when stretched, so d ln m/d ln V is 0.03."]}, "run_times": {"this_property": ["r²SCAN relaxation in a fixed cell, 9 runs (10 atoms, 480 k-points, spin-polarised): from 30 s (2 steps) to 65 s (3 steps) on 16 vCPUs (AMD EPYC), summing to 7.1 min."]}}